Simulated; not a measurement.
{"formula": "Bi2Te2Se", "space_group": "R-3m", "property": "point defect", "of": {"defect": "Te on Se's site"}, "method": {"name": "DD-RSH-CAM supercell at one k-point, with the atoms held where r²SCAN+rVV10 left them after a search in PBEsol, and corrected for its size", "program": "VASP 6.6.1, with our DFT code for the band gap and the permittivities, and pydefect 0.10.1 for the correction", "known_error": "This sort of defect wasn't checked systematically, but donors' levels deeper than 0.1 eV were 0.4 eV from measured ones on average, and anion vacancies' 0.2 eV."}, "notes": ["Charges from +2 to −2 were calculated, in a supercell of 50 atoms whose images lie 11.4 Å apart. There, at one mean-value k-point, away from Γ, VASP relaxed 13 defect structures with PBEsol, and then, with r²SCAN+rVV10, the best at each charge that the defect held. A relaxation stops, often at its first step in the second functional, once it is predicted to gain under 4 meV more in the first or 8 meV in the second, and that gain is counted. One that runs out of steps may have up to 50 meV left. The size correction (after Kumagai and Oba) uses a static permittivity of 18 to 83 by axis.", "An electron that might trap itself beside it wasn't sought. Only the nearest neighbours are listed, so longer bonds may be left out.", "The remaining notes are on the crystal's structure and ground state.", "The ground state's two gaps alone don't show whether spin–orbit coupling has inverted the bands.", "Without spin–orbit coupling, the gap in r²SCAN+rVV10 of a compound of Pb, Bi or Po can be far wider than the real one, as it is in PbTe and Bi₂Te₃.", "With spin–orbit coupling a gap in r²SCAN+rVV10 is usually too narrow, unless the bands are inverted, so it needn't be nearer the real one than the gap without."], "values": {"host_band_gap_eV": 0.58, "stable_charges": [0], "transition_levels": []}, "structure": {"cell": {"a": 4.303, "c": 30.935}, "sites": [["Bi", "6c", 0, 0, 0.3931], ["Te", "6c", 0, 0, 0.2168], ["Se", "3a", 0, 0, 0]], "relaxed_in": "r²SCAN+rVV10", "starting_structure": "a calculated one from the Materials Project"}, "ground_state": {"method": "r²SCAN+rVV10", "program": "our DFT code", "energy_above_hull_meV_per_atom": 0, "magnetic_order": "none"}, "notes_on_the_results": {"notes": ["VASP then ran DD-RSH-CAM on one of the defect's structures and on the perfect cell, with the atoms held. Those are the states that were stable in r²SCAN or might become so, and the hybrid hasn't tested any other charge. The valence-band top is the perfect cell's highest level, moved by r²SCAN's step from its k-point to the true top, and the gap of 0.6 eV is DD-RSH-CAM's by our DFT code. These values leave out spin–orbit coupling, which narrows the ground state's gap by 0.31 eV. DD-RSH-CAM's share of exact exchange falls from 100% at short range to 5% at long range, which is the inverse of the crystal's electronic permittivity, and is half way between at 0.4 Å.", "The defect is neutral at every Fermi level, with no level found in the gap. No positive state was found to be stable in the gap. No negative state was found to be stable in the gap.", "Counting from the valence-band top, the study from r²SCAN+rVV10's energies, in HSE06's gap of 0.7 eV, has no level in the gap.", "At a charge of 0, it has 6 Bi at 3.19 Å, where Se had 6 Bi at 3.10 Å."]}, "run_times": {"this_property": ["Our DFT code, r²SCAN DFPT permittivity and Born charges with their ground state (5 atoms, 338 k-points, further k-points of its own for the field's response): 45 s on 16 vCPUs (AMD EPYC).", "Our DFT code, RPA@r²SCAN dielectric matrix at one q-point with its ground state (5 atoms, 4 k-points, 690 empty bands, 150 eV screening cutoff): 8 s on 16 vCPUs (AMD EPYC).", "Our DFT code, DD-RSH-CAM single point (5 atoms, 100 k-points): 11 min on 16 vCPUs (AMD EPYC).", "Our DFT code, DD-RSH-CAM's screened stand-in single point with band energies (5 atoms, 100 k-points, bands at 3 k-points): 10 min on 16 vCPUs (AMD EPYC).", "Our DFT code, r²SCAN single point, 2 runs (5 atoms): 3 s (64 k-points) and 4 s (338 k-points) on 4 vCPUs (AMD EPYC).", "Our DFT code, r²SCAN single point with band energies, 3 runs (5 atoms): from 6 s (147 k-points, bands at 3 k-points) to 7 s (147 k-points, bands at 88 k-points) on 4 vCPUs (AMD EPYC), summing to 19 s.", "Our DFT code, HSE06 single point with band energies (5 atoms, 100 k-points, bands at 4 k-points): 6.5 min on 16 vCPUs (AMD EPYC).", "Our DFT code, r²SCAN DFPT Γ-point phonons, permittivity and Born charges with their ground state (5 atoms, 338 k-points, further k-points of its own for the field's response): 79 s on 16 vCPUs (AMD EPYC).", "pydefect, finite-size charge corrections, 12 runs: 2 to 4 s each on 4 vCPUs (AMD EPYC), summing to 31 s.", "Its runs, timed or not, include those on the perfect crystal, and the semilocal search for the defect's structures."]}}